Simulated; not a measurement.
{"formula": "RbCaPSe4", "space_group": "P2_1/m", "property": "band gap", "method": {"name": "HSE06, without phonons or spin–orbit coupling, but for the values that name the coupling", "program": "dft", "known_error": "In our tests on 150 semiconductors to which it gave 1 to 4 eV, HSE06 missed the measured gap by 0.3 eV on average, and was up to about 1 eV too narrow in ionic ones."}, "notes": ["Coordinates of k are in the reciprocal axes of the conventional cell."], "values": {"band_gap_eV": 2.51, "gap_type": "indirect", "valence_top_at": "Γ", "conduction_bottom_at": "zone-boundary point k = (0.5, 0, 0)", "least_direct_gap_eV": 2.62, "least_direct_gap_at": "zone-boundary point k = (0.5, 0, 0)", "band_gap_with_spin_orbit_eV": 2.5}, "structure": {"cell": {"a": 6.708, "b": 6.961, "c": 9.134, "beta": 108.33}, "sites": [["Rb", "2e", 0.2365, 0.25, 0.434], ["Ca", "2e", 0.264, 0.25, 0.9496], ["P", "2e", 0.7026, 0.25, 0.8208], ["Se", "2e", 0.8975, 0.25, 0.0645], ["Se", "2e", 0.8942, 0.25, 0.6649], ["Se", "4f", 0.4912, -0.0014, 0.7792]], "relaxed_in": "r²SCAN+rVV10", "starting_structure": "a calculated one from the Alexandria database"}, "ground_state": {"method": "r²SCAN+rVV10", "program": "dft", "energy_above_hull_meV_per_atom": 0, "band_gap_eV": 1.93, "magnetic_order": "none"}, "notes_on_the_results": {"notes": ["The gap with spin–orbit coupling is HSE06's, less the 0.01 eV that the coupling takes from the gap in r²SCAN on this structure."]}, "run_times": {"this_property": ["HSE06 single point with band energies (14 atoms, 24 k-points, bands at 6 k-points): 35 s on 16 vCPUs (Intel Xeon).", "r²SCAN single point, 2 runs (14 atoms): 16 s (24 k-points) and 42 s (96 k-points) on 4 vCPUs (Intel Xeon).", "r²SCAN single point with band energies (14 atoms, 24 k-points, bands at 85 k-points): 26 s on 16 vCPUs (Intel Xeon).", "r²SCAN single point with band energies, 2 runs (14 atoms, 24 k-points): 32 s (bands at 20 k-points) and 37 s (bands at 31 k-points) on 4 vCPUs (Intel Xeon).", "r²SCAN+SOC single point with band energies (14 atoms, 24 k-points, with a search for the band edges over many further k-points): 28 s on 16 vCPUs (Intel Xeon).", "Together these used 32 vCPU-minutes.", "Of these, the runs added for a study of the band edges with spin–orbit coupling (methods run: r²SCAN, r²SCAN+SOC) used 23 vCPU-minutes.", "A calculation may also rest on runs that weren't added for it."]}}